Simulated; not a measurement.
{"material": "ZrNi₃ on c-BN(001)", "family": "contacts to nitride semiconductors", "design": {"semiconductor": "c-BN", "face": "(001)", "contact": "ZrNi3"}, "name": "ZrNi₃ on c-BN(001)", "semiconductor": "c-BN", "semiconductor_face": "(001)", "contact": "ZrNi3", "contact_structure": "relaxed from COD 1523228", "contact_space_group": "P6_3/mmc", "spin": "none, so any magnetic order is left out", "terminating_element": null, "segregated_element": null, "method": "Periodic cells of alternating semiconductor and contact, each with two interfaces and its own orientation of the contact, which takes the strain. The learned potential PET-MAD chose each cell's endings and arrangement. Our DFT code then relaxed all but the semiconductor's middle in r²SCAN (PAW, 480 eV). A barrier joins r²SCAN's Fermi level to the bulk's HSE06 band edges through the electrostatic potential in that middle, with spin–orbit coupling in the valence edge. It and the interface energy are means of the cell's two interfaces. The interface energy is against the bulk semiconductor and the strained contact, whose strain energy is the learned potential's, at the chemical potentials given, which are in the middle of any range that is left free, and against the pure element for any added atoms. That with no reservoir has each cell at the potentials that favour it least, of those that the two crystals allow. A relaxation has settled once its forces are under 0.12 eV/Å and the next step promises under 0.03 eV, or once they are under 0.35 eV/Å and two steps have gained under 0.03 eV.", "check_against_measurements": {"summary": "This method failed its comparison with measurements on such contacts. Against published electron barriers of 13 contacts on GaN and AlN, it was 1.16 eV off (root mean square), though studies of n-type and p-type layers differ by more than that among themselves. Within one study, the difference between two contacts was 1.00 eV off, which is worse than the 0.42 eV of predicting none. AlGaN₂, BN, most compounds and interface energies are unchecked. That comparison came before the search was made to favour stoichiometric faces, and a rerun of most of its cases was still worse than predicting none. The calculated gaps of GaN and AlN are 3.15 and 5.61 eV, against a measured 3.43 (Liu et al., MRS Proceedings) and 6.02 (Physical Review B 82, 075208, 2010). So these values are this method's, and aren't known to be a real contact's.", "properties": {}}, "notes": ["with one cell, the barrier is that of the arrangement found, and another search could give a different one", "every interface is clean and at 0 K; the search lets the outer 3 to 4 Å of each crystal mix, which for a reactive metal can take up most or all of the contact, as that may be only 11 Å thick", "the search is short and can miss the lowest arrangement, and the barriers have no image lowering or band bending", "the k-mesh is shifted to leave out the zone's centre, so states at a band's very edge aren't sampled; a negative barrier means that the Fermi level lies in the band, and its size is rough", "VASP supplied the band edges' small steps from the k-mesh to the true extrema, and the spin–orbit shift", "in choosing the cells, any more or less N than a stoichiometric face has was priced at whichever end of the semiconductor's range of chemical potentials favours it least"], "electron_barrier_eV": 3.71, "hole_barrier_eV": 2.07, "hse06_band_gap_eV": 5.78, "interface_energy_J_per_m2": 3.34, "interface_energy_with_no_reservoir_J_per_m2": 3.56, "values_are": "means over the cells", "cells_without_a_result": 0, "barrier_standard_error_eV": 0.27, "barrier_standard_error_is": "from the 0.27 eV by which such a contact's cells usually scatter", "chemical_potentials_against_the_elements_eV": {"B": -1.32, "N": -1.32, "Zr": -0.89, "Ni": -0.3}, "cells": [{"contact_face": "(20-21)", "contact_strains_percent": [5.6, -3.0], "area_angstrom2": 52.2, "formula": "B80N80Ni40Zr15", "electron_barrier_eV": 3.71, "hole_barrier_eV": 2.07, "interface_energy_J_per_m2": 3.34, "rough_electron_barriers_at_the_semiconductors_upper_and_lower_faces_from_the_field_in_its_middle_eV": [3.63, 3.8], "k_mesh": [6, 4, 1], "largest_force_eV_per_angstrom": 0.311, "relaxation_settled": true, "thickest_mixed_layer_angstrom": 0.0, "contact_atoms": 55, "contact_atoms_over_3.6_angstrom_from_the_semiconductors": 38, "structure_from_the_learned_potential": {"lattice_angstrom": [[-5.11, 0.0, 0.0], [-2.555, -10.22, 0.0], [0.2, -4.744, 32.635]], "species": ["Ni", "Ni", "Ni", "Zr", "Ni", "Zr", "Ni", "Ni", "Ni", "Ni", "Ni", "Ni", "Zr", "Zr", "Ni", "Ni", "B", "B", "B", "B", "N", "N", "N", "N", "N", "N", "N", "N", "B", "B", "B", "B", "B", "B", "B", "B", "N", "N", "N", "N", "N", "N", "N", "N", "B", "B", "B", "B", "B", "B", "B", "B", "N", "N", "N", "N", "N", "N", "N", "N", "B", "B", "B", "B", "B", "B", "B", "B", "N", "N", "N", "N", "N", "N", "N", "N", "B", "B", "B", "B", "B", "B", "B", "B", "N", "N", "N", "N", "N", "N", "N", "N", "B", "B", "B", "B", "B", "B", "B", "B", "N", "N", "N", "N", "N", "N", "N", "N", "B", "B", "B", "B", "B", "B", "B", "B", "N", "N", "N", "N", "N", "N", "N", "N", "B", "B", "B", "B", "B", "B", "B", "B", "N", "N", "N", "N", "N", "N", "N", "N", "B", "B", "B", "B", "B", "B", "B", "B", "N", "N", "N", "N", "N", "N", "N", "N", "B", "B", "B", "B", "B", "B", "B", "B", "N", "N", "N", "N", "N", "N", "N", "N", "B", "B", "B", "B", "Zr", "Zr", "Zr", "Ni", "Ni", "Ni", "Ni", "Ni", "Zr", "Ni", "Ni", "Zr", "Ni", "Ni", "Ni", "Ni", "Zr", "Ni", "Ni", "Ni", "Ni", "Zr", "Ni", "Ni", "Zr", "Ni", "Ni", "Ni", "Ni", "Zr", "Ni", "Ni", "Zr", "Ni", "Ni", "Ni", "Ni", "Zr", "Ni"], "cartesian_positions_angstrom": [[-2.474, -9.93, -12.492], [-5.072, -10.017, -12.457], [-3.819, -5.014, -12.531], [-6.366, -5.146, -12.405], [-1.297, -2.638, -12.317], [-3.818, -2.08, -12.108], [-5.07, -7.378, -12.115], [-2.569, -7.363, -12.104], [-3.828, -8.923, -10.804], [-1.055, -1.019, -10.802], [-2.549, -3.84, -10.501], [-5.108, -3.777, -10.485], [-6.398, -8.99, -9.978], [-3.837, -6.298, -9.938], [-6.385, -6.169, -9.607], [-4.224, -1.492, -9.443], [-1.292, -3.793, -8.926], [-3.842, -8.951, -8.916], [-3.832, -3.852, -8.893], [-1.1, -1.276, -8.905], [-6.388, -7.646, -8.236], [-3.852, -0.045, -8.176], [-3.835, -7.713, -8.127], [-1.285, -0.015, -8.116], [-1.279, -2.52, -8.093], [-1.28, -4.997, -8.074], [-3.832, -5.088, -8.073], [-3.827, -2.649, -8.031], [-2.529, -7.646, -7.29], [-5.137, -7.653, -7.294], [-2.601, -0.021, -7.253], [-5.067, 0.005, -7.228], [-2.563, -5.11, -7.2], [-5.104, -5.111, -7.204], [-2.564, -2.544, -7.174], [-5.09, -2.568, -7.153], [-5.134, -8.943, -6.35], [-2.54, -8.938, -6.343], [-2.547, -6.39, -6.326], [-5.119, -6.397, -6.332], [-5.108, -1.272, -6.301], [-2.558, -1.271, -6.304], [-2.547, -3.829, -6.276], [-5.117, -3.833, -6.269], [-3.834, -8.937, -5.453], [-3.833, -6.394, -5.434], [-6.389, -8.945, -5.428], [-6.386, -6.393, -5.42], [-1.281, -1.274, -5.406], [-3.828, -1.268, -5.398], [-1.279, -3.836, -5.38], [-3.83, -3.832, -5.39], [-3.834, -10.212, -4.524], [-3.833, -7.67, -4.529], [-6.387, -7.667, -4.518], [-6.386, -10.216, -4.505], [-6.388, -5.121, -4.499], [-3.83, -5.116, -4.513], [-3.829, -2.551, -4.507], [-1.278, -2.548, -4.499], [-5.111, -10.217, -3.605], [-5.109, -7.666, -3.612], [-5.107, -5.115, -3.608], [-2.552, -10.217, -3.608], [-2.554, -7.668, -3.611], [-2.555, -5.111, -3.605], [-2.556, -2.553, -3.605], [-5.105, -2.55, -3.609], [-5.11, -8.942, -2.71], [-5.11, -6.387, -2.71], [-5.11, -3.832, -2.71], [-2.555, -8.942, -2.71], [-2.555, -6.387, -2.71], [-2.555, -3.832, -2.71], [-2.555, -1.278, -2.71], [-5.11, -1.278, -2.71], [-1.278, -1.278, -1.807], [-3.832, -8.942, -1.807], [-3.832, -6.387, -1.807], [-3.832, -1.278, -1.807], [-6.387, -8.942, -1.807], [-6.387, -6.387, -1.807], [-1.278, -3.832, -1.807], [-3.832, -3.832, -1.807], [-1.278, 0.0, -0.903], [-3.832, -7.665, -0.903], [-3.832, -5.11, -0.903], [-3.832, 0.0, -0.903], [-6.387, -7.665, -0.903], [-6.387, -5.11, -0.903], [-1.278, -2.555, -0.903], [-3.832, -2.555, -0.903], [-5.11, -2.555, 0.0], [0.0, 0.0, 0.0], [-2.555, -7.665, 0.0], [-2.555, -2.555, 0.0], [-2.555, 0.0, 0.0], [-5.11, -7.665, 0.0], [-5.11, -5.11, 0.0], [-2.555, -5.11, 0.0], [-5.11, -1.278, 0.903], [-2.555, -8.942, 0.903], [-2.555, -6.387, 0.903], [-2.555, -1.278, 0.903], [-5.11, -8.942, 0.903], [-5.11, -6.387, 0.903], [-5.11, -3.832, 0.903], [-2.555, -3.832, 0.903], [-3.832, -3.832, 1.807], [-3.832, -1.278, 1.807], [-6.387, -8.942, 1.807], [-1.278, -3.832, 1.807], [-1.278, -1.278, 1.807], [-3.832, -8.942, 1.807], [-3.832, -6.387, 1.807], [-6.387, -6.387, 1.807], [-3.832, -2.555, 2.71], [-3.832, 0.0, 2.71], [-6.387, -7.665, 2.71], [-1.278, -2.555, 2.71], [-1.278, 0.0, 2.71], [-3.832, -7.665, 2.71], [-3.832, -5.11, 2.71], [-6.387, -5.11, 2.71], [-2.555, -5.111, 3.609], [-2.55, -2.556, 3.602], [-2.553, 0.005, 3.601], [-5.108, -5.111, 3.606], [-5.116, -2.552, 3.606], [-0.002, 0.002, 3.606], [-2.554, -7.663, 3.611], [-5.108, -7.666, 3.611], [-5.116, -1.273, 4.502], [-2.548, -1.274, 4.501], [-5.121, -3.835, 4.502], [-2.556, -3.832, 4.504], [-5.106, -8.944, 4.509], [-2.55, -8.94, 4.51], [-2.551, -6.388, 4.517], [-5.113, -6.388, 4.516], [-3.836, -1.272, 5.383], [-3.84, -3.837, 5.388], [-1.275, -1.27, 5.401], [-1.283, -3.84, 5.406], [-3.826, -8.944, 5.409], [-6.38, -8.94, 5.41], [-3.829, -6.382, 5.421], [-6.385, -6.386, 5.426], [-3.847, -2.558, 6.276], [-3.831, -0.01, 6.29], [-1.29, -2.558, 6.289], [-1.267, -0.001, 6.307], [-3.844, -5.09, 6.309], [-6.372, -7.657, 6.326], [-3.813, -7.678, 6.324], [-1.283, -5.102, 6.334], [-2.585, -2.55, 7.169], [-5.118, -2.55, 7.174], [-5.105, -0.008, 7.206], [-2.544, -0.015, 7.199], [-5.107, -5.101, 7.231], [-2.522, -7.676, 7.244], [-5.093, -7.681, 7.24], [-2.573, -5.093, 7.23], [-2.605, -1.3, 8.071], [-5.091, -1.296, 8.083], [-2.456, -8.963, 8.118], [-5.12, -8.972, 8.107], [-2.578, -6.361, 8.118], [-5.045, -6.373, 8.124], [-5.101, -3.824, 8.136], [-2.635, -3.817, 8.148], [-3.84, -1.282, 8.917], [-3.803, -6.526, 8.905], [-3.88, -3.596, 8.941], [-6.332, -9.046, 8.981], [-1.348, -2.564, 9.427], [-3.762, -9.349, 9.845], [-6.332, -5.877, 9.862], [-3.729, -0.174, 10.577], [-4.072, -2.453, 10.573], [-3.703, -7.09, 10.734], [-6.237, -8.038, 10.83], [-6.039, -4.002, 11.97], [-3.489, -4.318, 12.128], [-4.965, -9.276, 12.365], [-2.367, -9.254, 12.376], [-1.053, -1.38, 12.476], [-2.262, -6.574, 12.51], [-5.0, -6.534, 12.529], [-3.62, -1.298, 12.718], [-6.189, -8.103, 14.168], [-3.636, -8.053, 14.257], [-2.383, -2.969, 14.157], [-4.801, -2.979, 14.154], [-4.84, -0.24, 14.521], [-2.386, -0.242, 14.526], [-6.162, -5.309, 14.475], [-3.605, -5.288, 14.613], [-3.602, -1.887, 16.005], [-1.044, -1.84, 16.188], [-2.393, -6.89, 16.248], [-4.836, -6.89, 16.253], [-4.815, -4.193, 16.442], [-2.388, -4.196, 16.446], [-6.17, -9.309, 16.544], [-3.616, -9.273, 16.623], [-3.605, -5.792, 18.078], [-6.158, -5.729, 18.218], [-4.972, -0.646, 18.242], [-2.251, -0.649, 18.239], [-4.819, -8.172, 18.464], [-2.421, -8.176, 18.453], [-3.599, -2.963, 18.427], [-1.049, -2.933, 18.662]]}, "structure_relaxed_in_r2scan": {"lattice_angstrom": [[-5.11, 0.0, 0.0], [-2.555, -10.22, 0.0], [0.161, -4.67, 32.615]], "species": ["Ni", "Ni", "Ni", "Zr", "Ni", "Zr", "Ni", "Ni", "Ni", "Ni", "Ni", "Ni", "Zr", "Zr", "Ni", "Ni", "B", "B", "B", "B", "N", "N", "N", "N", "N", "N", "N", "N", "B", "B", "B", "B", "B", "B", "B", "B", "N", "N", "N", "N", "N", "N", "N", "N", "B", "B", "B", "B", "B", "B", "B", "B", "N", "N", "N", "N", "N", "N", "N", "N", "B", "B", "B", "B", "B", "B", "B", "B", "N", "N", "N", "N", "N", "N", "N", "N", "B", "B", "B", "B", "B", "B", "B", "B", "N", "N", "N", "N", "N", "N", "N", "N", "B", "B", "B", "B", "B", "B", "B", "B", "N", "N", "N", "N", "N", "N", "N", "N", "B", "B", "B", "B", "B", "B", "B", "B", "N", "N", "N", "N", "N", "N", "N", "N", "B", "B", "B", "B", "B", "B", "B", "B", "N", "N", "N", "N", "N", "N", "N", "N", "B", "B", "B", "B", "B", "B", "B", "B", "N", "N", "N", "N", "N", "N", "N", "N", "B", "B", "B", "B", "B", "B", "B", "B", "N", "N", "N", "N", "N", "N", "N", "N", "B", "B", "B", "B", "Zr", "Zr", "Zr", "Ni", "Ni", "Ni", "Ni", "Ni", "Zr", "Ni", "Ni", "Zr", "Ni", "Ni", "Ni", "Ni", "Zr", "Ni", "Ni", "Ni", "Ni", "Zr", "Ni", "Ni", "Zr", "Ni", "Ni", "Ni", "Ni", "Zr", "Ni", "Ni", "Zr", "Ni", "Ni", "Ni", "Ni", "Zr", "Ni"], "cartesian_positions_angstrom": [[-2.466, -9.989, -12.439], [-5.055, -10.046, -12.425], [-3.792, -5.059, -12.543], [-6.338, -5.215, -12.415], [-1.272, -2.7, -12.3], [-3.809, -2.137, -12.142], [-5.02, -7.419, -12.099], [-2.565, -7.398, -12.088], [-3.801, -8.976, -10.767], [-1.116, -1.086, -10.79], [-2.525, -3.88, -10.511], [-5.085, -3.816, -10.487], [-6.368, -8.964, -10.008], [-3.816, -6.304, -9.903], [-6.373, -6.171, -9.562], [-4.198, -1.473, -9.454], [-1.28, -3.803, -8.924], [-3.822, -8.959, -8.899], [-3.819, -3.846, -8.89], [-1.112, -1.286, -8.912], [-6.383, -7.637, -8.238], [-3.849, -0.031, -8.189], [-3.829, -7.726, -8.131], [-1.283, -0.023, -8.106], [-1.281, -2.533, -8.086], [-1.271, -5.004, -8.074], [-3.828, -5.08, -8.07], [-3.826, -2.639, -8.041], [-2.531, -7.65, -7.294], [-5.129, -7.654, -7.293], [-2.606, -0.02, -7.255], [-5.065, -0.0, -7.236], [-2.558, -5.11, -7.203], [-5.098, -5.113, -7.2], [-2.564, -2.544, -7.173], [-5.092, -2.564, -7.156], [-5.133, -8.948, -6.354], [-2.535, -8.941, -6.348], [-2.548, -6.392, -6.337], [-5.111, -6.395, -6.334], [-5.105, -1.273, -6.304], [-2.559, -1.271, -6.306], [-2.546, -3.828, -6.283], [-5.115, -3.833, -6.275], [-3.833, -8.938, -5.452], [-3.83, -6.398, -5.434], [-6.387, -8.941, -5.435], [-6.386, -6.393, -5.429], [-1.277, -1.272, -5.404], [-3.832, -1.274, -5.402], [-1.278, -3.834, -5.385], [-3.828, -3.833, -5.392], [-3.833, -10.211, -4.524], [-3.833, -7.67, -4.528], [-6.386, -7.668, -4.524], [-6.387, -10.217, -4.514], [-6.386, -5.118, -4.506], [-3.831, -5.116, -4.515], [-3.831, -2.552, -4.501], [-1.277, -2.552, -4.497], [-5.109, -10.214, -3.615], [-5.11, -7.666, -3.62], [-5.107, -5.116, -3.611], [-2.555, -10.214, -3.616], [-2.554, -7.666, -3.62], [-2.556, -5.118, -3.611], [-2.555, -2.552, -3.604], [-5.108, -2.553, -3.604], [-5.11, -8.942, -2.71], [-5.11, -6.387, -2.71], [-5.11, -3.832, -2.71], [-2.555, -8.942, -2.71], [-2.555, -6.387, -2.71], [-2.555, -3.832, -2.71], [-2.555, -1.278, -2.71], [-5.11, -1.278, -2.71], [-1.278, -1.278, -1.807], [-3.832, -8.942, -1.807], [-3.832, -6.387, -1.807], [-3.832, -1.278, -1.807], [-6.387, -8.942, -1.807], [-6.387, -6.387, -1.807], [-1.278, -3.832, -1.807], [-3.832, -3.832, -1.807], [-1.278, 0.0, -0.903], [-3.832, -7.665, -0.903], [-3.832, -5.11, -0.903], [-3.832, 0.0, -0.903], [-6.387, -7.665, -0.903], [-6.387, -5.11, -0.903], [-1.278, -2.555, -0.903], [-3.832, -2.555, -0.903], [-5.11, -2.555, 0.0], [0.0, 0.0, 0.0], [-2.555, -7.665, 0.0], [-2.555, -2.555, 0.0], [-2.555, 0.0, 0.0], [-5.11, -7.665, 0.0], [-5.11, -5.11, 0.0], [-2.555, -5.11, 0.0], [-5.11, -1.278, 0.903], [-2.555, -8.942, 0.903], [-2.555, -6.387, 0.903], [-2.555, -1.278, 0.903], [-5.11, -8.942, 0.903], [-5.11, -6.387, 0.903], [-5.11, -3.832, 0.903], [-2.555, -3.832, 0.903], [-3.832, -3.832, 1.807], [-3.832, -1.278, 1.807], [-6.387, -8.942, 1.807], [-1.278, -3.832, 1.807], [-1.278, -1.278, 1.807], [-3.832, -8.942, 1.807], [-3.832, -6.387, 1.807], [-6.387, -6.387, 1.807], [-3.832, -2.555, 2.71], [-3.832, 0.0, 2.71], [-6.387, -7.665, 2.71], [-1.278, -2.555, 2.71], [-1.278, 0.0, 2.71], [-3.832, -7.665, 2.71], [-3.832, -5.11, 2.71], [-6.387, -5.11, 2.71], [-2.554, -5.115, 3.609], [-2.554, -2.555, 3.61], [-2.554, 0.005, 3.61], [-5.111, -5.113, 3.611], [-5.112, -2.555, 3.609], [-0.0, 0.007, 3.611], [-2.554, -7.654, 3.615], [-5.109, -7.659, 3.616], [-5.117, -1.274, 4.506], [-2.553, -1.273, 4.507], [-5.115, -3.837, 4.509], [-2.555, -3.84, 4.507], [-5.112, -8.937, 4.513], [-2.549, -8.932, 4.512], [-2.55, -6.382, 4.527], [-5.111, -6.383, 4.525], [-3.837, -1.263, 5.395], [-3.836, -3.838, 5.399], [-1.28, -1.268, 5.413], [-1.282, -3.837, 5.415], [-3.829, -8.943, 5.416], [-6.383, -8.933, 5.424], [-3.83, -6.392, 5.43], [-6.385, -6.378, 5.438], [-3.844, -2.556, 6.28], [-3.834, -0.001, 6.302], [-1.289, -2.56, 6.314], [-1.28, 0.003, 6.326], [-3.836, -5.098, 6.312], [-6.376, -7.648, 6.337], [-3.821, -7.682, 6.331], [-1.28, -5.094, 6.35], [-2.591, -2.54, 7.178], [-5.107, -2.538, 7.182], [-5.114, -0.003, 7.226], [-2.552, -0.004, 7.227], [-5.101, -5.102, 7.24], [-2.532, -7.666, 7.249], [-5.098, -7.67, 7.247], [-2.572, -5.102, 7.244], [-2.606, -1.289, 8.098], [-5.089, -1.288, 8.1], [-2.48, -8.948, 8.125], [-5.138, -8.953, 8.123], [-2.58, -6.365, 8.137], [-5.042, -6.37, 8.134], [-5.088, -3.823, 8.146], [-2.631, -3.825, 8.163], [-3.848, -1.276, 8.939], [-3.806, -6.508, 8.927], [-3.873, -3.606, 8.96], [-6.358, -9.02, 8.987], [-1.328, -2.566, 9.403], [-3.786, -9.332, 9.807], [-6.331, -5.926, 9.84], [-3.732, -0.168, 10.617], [-4.095, -2.458, 10.58], [-3.729, -7.094, 10.759], [-6.294, -8.039, 10.834], [-6.107, -4.011, 11.951], [-3.563, -4.332, 12.145], [-4.984, -9.23, 12.362], [-2.405, -9.213, 12.394], [-1.078, -1.362, 12.495], [-2.284, -6.56, 12.535], [-5.043, -6.543, 12.55], [-3.642, -1.298, 12.742], [-6.213, -8.095, 14.171], [-3.663, -8.042, 14.298], [-2.405, -2.974, 14.158], [-4.826, -2.982, 14.158], [-4.863, -0.22, 14.521], [-2.402, -0.224, 14.519], [-6.183, -5.302, 14.491], [-3.627, -5.274, 14.62], [-3.626, -1.867, 16.011], [-1.069, -1.822, 16.172], [-2.413, -6.878, 16.25], [-4.859, -6.874, 16.257], [-4.844, -4.178, 16.449], [-2.41, -4.183, 16.45], [-6.191, -9.292, 16.544], [-3.636, -9.27, 16.628], [-3.632, -5.772, 18.056], [-6.184, -5.726, 18.236], [-4.986, -0.65, 18.222], [-2.267, -0.651, 18.222], [-4.83, -8.154, 18.452], [-2.446, -8.151, 18.444], [-3.624, -2.956, 18.437], [-1.072, -2.943, 18.644]]}}], "notes_on_the_results": {"notes": ["the search could add or remove atoms at the chemical potentials given, as if from a reservoir, and the interface energy includes what that gained; had the two crystals been their only source, with pure elements left over, the same cells would give 3.56 J/m², or less if those elements reacted in turn"]}, "run_times": ["structure search with the learned potential PET-MAD (215 atoms): 1,364 s on 16 vCPUs (AMD EPYC).", "r²SCAN relaxation in our DFT code (215 atoms): 1,770 s on 16 vCPUs (Intel Xeon).", "r²SCAN single point in our DFT code (215 atoms): 2,612 s on 16 vCPUs (Intel Xeon)."]}